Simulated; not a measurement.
{"formula": "AuAsO2", "space_group": "C2", "property": "phonon spectrum", "method": {"name": "harmonic phonons by finite displacements in r²SCAN+rVV10", "program": "The DFT code for the forces and phonopy 4.13 for the dynamical matrices, with our own scripts for the force constants, their interpolation and the sums", "known_error": "In our tests of r²SCAN on insulators without moments, the highest optical frequency at Γ, without any longitudinal shift, was typically 1.3% from the measured one (91 crystals) and the entropy at 298 K 1.2% (62), with nine in ten within about 6 and 4%, but one soft polar mode was 30% too low. Those tests had phonopy's usual interpolation, and not this one, which hasn't been tested against measurement. It's least sure for the softest sound waves, which it can make too stiff or too soft, and so for the displacements, above all in layers, chains or molecules."}, "notes": ["The force constants are from frozen waves at 6 distinct wavevectors, on a superlattice that is at least 9 Å across. One further wave was calculated apart, and the interpolation doesn't use it.", "The LO–TO splitting is from Born charges and ε∞ found by perturbation theory with r²SCAN.", "The optical frequencies at Γ are without the shift of the longitudinal modes.", "On a superlattice under 10 Å across the displacements may be off by 5% or more, since it has few of the long waves on which they rest.", "The sums over the modes are given whether or not the crystal survives to each temperature, and leave out anharmonicity and thermal expansion.", "An instability between the calculated wavevectors could be missed, as could a weak one to a uniform strain.", "The Debye temperature is that of a Debye spectrum with the same mean frequency, and can lie far from the usual one, which rests on the sound waves.", "Wavevectors q are in the reciprocal axes of the conventional cell.", "The values leave out spin–orbit coupling.", "The remaining notes are on the crystal's structure and ground state.", "In our tests on compounds of Rh, Ir, Pd, Pt or Au with oxygen or a halogen, the gap in r²SCAN+rVV10 was typically 30 to 50% narrower than HSE06's, which may itself be too wide.", "With spin–orbit coupling a gap in r²SCAN+rVV10 is usually too narrow, so it needn't be nearer the real one than the gap without."], "values": {"has_imaginary_modes": false, "highest_frequency_cm-1": 887, "optical_frequencies_at_gamma_cm-1": [56, 68, 94, 108, 123, 132, 191, 212, 242, 255, 327, 347, 352, 423, 443, 499, 535, 678, 767, 824, 836], "highest_longitudinal_frequency_at_gamma_cm-1": 887, "frequencies_at_zone_boundary_cm-1": {"q = (1/2, 1/2, 1/2)": [19, 42, 46, 61, 75, 94, 117, 128, 162, 171, 224, 234, 272, 280, 354, 363, 435, 454, 516, 522, 723, 744, 831, 855], "q = (0, 0, 1/2)": [25, 25, 50, 65, 69, 69, 105, 122, 151, 181, 220, 225, 258, 329, 349, 360, 427, 450, 497, 537, 678, 805, 829, 832], "q = (1/2, 1/2, 0)": [35, 39, 52, 69, 86, 95, 117, 129, 161, 172, 223, 232, 270, 285, 356, 361, 435, 455, 517, 522, 725, 758, 829, 866], "q = (1, 0, 1/2)": [40, 52, 54, 68, 70, 98, 111, 118, 152, 176, 212, 241, 260, 313, 336, 344, 442, 467, 505, 557, 681, 755, 854, 855], "q = (1, 0, 0)": [43, 57, 60, 63, 65, 85, 104, 121, 151, 186, 214, 248, 256, 316, 337, 343, 443, 456, 509, 567, 681, 745, 841, 884]}, "dispersion_cm-1": {"(ζ, 0, 0)": {"ζ = 0": [0, 0, 0, 56, 68, 94, 108, 123, 132, 192, 212, 243, 255, 331, 347, 352, 432, 443, 499, 565, 678, 768, 824, 886], "ζ = 1/4*": [9, 18, 37, 64, 70, 95, 108, 121, 126, 190, 214, 246, 253, 329, 345, 351, 433, 446, 500, 565, 679, 765, 827, 886], "ζ = 1/2*": [20, 33, 54, 76, 82, 95, 105, 113, 127, 187, 218, 248, 252, 324, 342, 347, 436, 451, 504, 566, 679, 757, 833, 885], "ζ = 3/4*": [33, 47, 56, 73, 78, 89, 105, 113, 144, 186, 216, 247, 255, 318, 338, 344, 441, 454, 507, 567, 680, 749, 838, 885], "ζ = 1": [43, 57, 60, 63, 65, 85, 104, 121, 151, 186, 214, 248, 256, 316, 337, 343, 443, 456, 509, 567, 681, 745, 841, 884]}, "(0, ζ, 0)": {"ζ = 0": [0, 0, 0, 57, 68, 94, 108, 123, 132, 191, 237, 242, 263, 327, 352, 355, 423, 444, 499, 535, 750, 767, 836, 850], "ζ = 1/4*": [23, 34, 40, 72, 78, 93, 103, 121, 144, 187, 227, 236, 271, 306, 358, 359, 431, 446, 503, 528, 753, 754, 836, 851], "ζ = 1/2*": [36, 47, 57, 78, 94, 95, 110, 120, 162, 170, 223, 230, 276, 280, 353, 364, 444, 446, 516, 523, 728, 757, 838, 857], "ζ = 3/4*": [38, 57, 61, 70, 87, 89, 117, 125, 141, 179, 217, 247, 258, 298, 341, 357, 443, 453, 508, 552, 698, 752, 840, 873], "ζ = 1": [43, 57, 60, 63, 65, 85, 104, 121, 151, 186, 214, 248, 256, 316, 337, 343, 443, 456, 509, 567, 681, 745, 841, 884]}, "(0, 0, ζ)": {"ζ = 0": [0, 0, 0, 56, 68, 94, 108, 125, 132, 192, 212, 243, 255, 332, 347, 357, 427, 443, 499, 536, 678, 801, 824, 836], "ζ = 1/8*": [7, 9, 18, 56, 67, 93, 107, 125, 134, 191, 212, 240, 256, 331, 347, 358, 427, 444, 499, 536, 678, 802, 825, 835], "ζ = 1/4*": [15, 18, 36, 56, 66, 88, 106, 124, 140, 188, 214, 235, 257, 330, 348, 359, 427, 446, 498, 536, 678, 803, 826, 834], "ζ = 3/8*": [22, 23, 48, 58, 66, 80, 105, 122, 148, 184, 217, 228, 258, 329, 348, 359, 427, 449, 498, 537, 678, 805, 828, 833], "ζ = 1/2": [25, 25, 50, 65, 69, 69, 105, 122, 151, 181, 220, 225, 258, 329, 349, 360, 427, 450, 497, 537, 678, 805, 829, 832]}}, "density_of_states": {"bin_width_cm-1": 50, "percent_of_modes": [9, 16, 12, 5, 8, 6, 5, 5, 5, 4, 7, 1, 0, 2, 3, 4, 5, 3]}, "mean_frequency_cm-1": 323, "mean_frequency_by_element_cm-1": {"Au": 97, "As": 285, "O": 455}, "debye_temperature_of_the_mean_frequency_K": 619, "widest_gap_cm-1": 110, "branch_groups": [{"branches": 10, "range_cm-1": [0, 192], "kinetic_energy_percent": {"Au": 56, "As": 22, "O": 22}}, {"branches": 6, "range_cm-1": [212, 365], "kinetic_energy_percent": {"O": 52, "As": 44}}, {"branches": 2, "range_cm-1": [423, 467], "kinetic_energy_percent": {"O": 86}}, {"branches": 2, "range_cm-1": [497, 568], "kinetic_energy_percent": {"O": 74, "As": 25}}, {"branches": 2, "range_cm-1": [678, 805], "kinetic_energy_percent": {"O": 90, "As": 10}}, {"branches": 2, "range_cm-1": [824, 887], "kinetic_energy_percent": {"O": 87, "As": 13}}], "zero_point_energy_meV_per_atom": 60.0, "vibrational_free_energy_meV_per_atom": {"50 K": 59, "100 K": 55, "200 K": 39, "298 K": 15, "600 K": -95, "1000 K": -298}, "vibrational_entropy_J_per_K_mol_atoms": {"50 K": 4.6, "100 K": 10.5, "200 K": 19.9, "298 K": 27.1, "600 K": 42.2, "1000 K": 54.4}, "isochoric_heat_capacity_J_per_K_mol_atoms": {"50 K": 6.3, "100 K": 10.9, "200 K": 16.5, "298 K": 19.6, "600 K": 23.2, "1000 K": 24.2}, "isochoric_specific_heat_at_298_K_J_per_g_K": 0.258, "mean_on_site_force_constant_N_per_m": {"Au": 182, "As": 535, "O": 256}, "rms_displacement_along_one_axis_at_298_K_Å": {"Au": 0.117, "As": 0.109, "O": 0.141}, "rms_displacement_along_one_axis_at_0_K_Å": {"Au": 0.037, "As": 0.04, "O": 0.065}, "rms_displacement_by_axis_at_298_K_Å": {"Au": {"a": 0.093, "b": 0.136, "c": 0.116}, "As": {"a": 0.087, "b": 0.112, "c": 0.126}, "O": {"a": 0.113, "b": 0.156, "c": 0.152}}}, "structure": {"cell": {"a": 9.937, "b": 4.522, "c": 6.137, "beta": 93.74}, "sites": [["Au", "4c", 0.0062, 0, 0.2652], ["As", "4c", 0.2043, 0.1966, 0.8267], ["O", "4c", 0.1754, 0.4722, 0.0259], ["O", "4c", 0.1978, 0.8565, 0.3525]], "relaxed_in": "r²SCAN+rVV10", "starting_structure": "a calculated one from the Alexandria database"}, "ground_state": {"method": "r²SCAN+rVV10", "program": "dft", "energy_above_hull_meV_per_atom": 155, "magnetic_order": "none"}, "notes_on_the_results": {"notes": ["For the interpolation, each force constant, apart from the dipoles' part, which is summed by Ewald's method, is shared among its pair's periodic images, with weights that fall as the seventh power of their distance, and the shares are then adjusted to meet Born and Huang's conditions of rotational invariance and zero stress. That leaves the modes at the superlattice's own wavevectors as they were calculated.", "Calculated apart, the lowest mode is 15 cm⁻¹ at q = (1/3, 0, 0), where the interpolation gives 13.", "The zone's boundary is listed only where a wave doubles the cell. The softest mode there has 59% of its kinetic energy on Au, 22% on As and 18% on O. O moves furthest.", "The dispersion's lines are in the reciprocal axes of the conventional cell, and run from Γ up to the wave that doubles the primitive cell. A point with * is interpolated, which is least sure for the lowest branches, and can make a real mode imaginary, or an imaginary one real. At ζ = 0 the longitudinal modes have their shift for that direction. On a superlattice under 10 Å across, a low mode with * can be off by half or more, as one was in our test of HfVGe."]}, "run_times": {"this_property": ["r²SCAN+rVV10 single point, 26 runs (8 atoms): from 20 s (192 k-points) to 53 s (210 k-points) on 4 vCPUs (Intel Xeon), summing to 12 min.", "r²SCAN+rVV10 single point, 98 runs: from 9 s (16 atoms, 96 k-points) to 75 s (48 atoms, 35 k-points) on 16 vCPUs, summing to 33 min.", "r²SCAN DFPT permittivity and Born charges with their ground state (8 atoms, 120 k-points, 360-point k-mesh for the density and further k-points of its own for the field's response): 46 s on 16 vCPUs (Intel Xeon).", "phonopy, phonon spectrum and thermal properties from given force constants (8 atoms): 2 s on 4 vCPUs (AMD EPYC).", "phonopy, phonon spectrum and thermal properties from given force constants (8 atoms): 28 s on 1 vCPU (Intel Xeon).", "phonopy, phonon density of states from given force constants (8 atoms): 12 s on 1 vCPU (Intel Xeon).", "phonopy, phonon dispersion from given force constants (8 atoms): 1 s on 1 vCPU (Intel Xeon).", "Together these used 9.8 vCPU-hours."]}}